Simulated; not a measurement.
{"material": "amorphous SiO₂/largely crystalline HfO₂ with an oxide layer of 75% W and 25% Rb", "family": "dipole layers between amorphous silica and largely crystalline hafnia", "design": {"dopant": "W", "codopant": "Rb", "share": 25}, "added_cations_1e14_per_cm2": {"Rb": 1.81, "W": 5.44}, "method": "Learned potentials made this structure. NEP89 quenched the two films, and PET-MAD relaxed them, and then, with every mass set to 25 u, melted the middle of the stack at 5000 K, held it at 3200 K for 4.5 ps, cooled it to 1400 K in 9 ps and then to 100 K, and relaxed it. r²SCAN at 500 eV (PAW, Γ point, dipole correction) then relaxed it for up to 12 steps, towards 0.12 eV/Å. Atoms tagged 0 stayed where the potentials put them, and those tagged 2 moved as one body. The undoped stacks' and crystalline oxides' values were calculated beforehand in the DFT code, with the same PAW files. A threshold shift is the vacuum step of a blank, which is the same stack with a layer of HfO₂, less this stack's.", "check_against_measurements": "This method missed its check: for six elements, differences between mean shifts were 0.32 V off, where 0.25 was allowed and predicting no change gives 0.44. That supports a large change's direction, and not its size. The other quantities are unchecked. No measured shift was compared for Rb. No measured shift was compared for W.", "limits": "There is no silicon channel, gate metal or fixed charge, and the layer was put at the interface by hand. The potentials have no explicit long-range electrostatics. PET-MAD's energies favour large dipoles more than r²SCAN's do, so it probably exaggerates differences between layers. The slab's free faces can set its gap. The melt's height is fixed by an assumed volume for each oxide, which the added thickness mostly repeats.", "note": "This is one small glass. Its step scatters from glass to glass by 0.6 to 1.2 V, depending on the layer, so only the mean of many is a prediction. A state's shares are as the DFT code divides it among the atoms, and another division would give other shares.", "zero_of_the_shifts": "The blank only adds HfO₂ to HfO₂, which should shift nothing, yet its vacuum step lies 0.26 ± 0.05 V from that of the stack with no layer, for an unknown cause. So the zero of these shifts is unsure by about that much, and those from the blank were mostly more negative than the measured ones.", "threshold_shift_of_all_cells_V": {"mean": -0.943, "standard_error": 0.091, "cells": 125, "mean_from_the_stack_with_no_layer": -0.665}, "r2SCAN": {"vacuum_step_hafnia_less_silica_eV": 1.308, "slab_gap_eV": 2.667, "highest_filled_state_shares": {"O": 0.95, "Si": 0.0, "Hf": 0.05, "W": 0.0, "Rb": 0.0}, "lowest_empty_state_shares": {"O": 0.39, "Si": 0.0, "Hf": 0.02, "W": 0.59, "Rb": 0.0}, "threshold_shift_V": -2.726, "largest_force_left_eV_per_angstrom": 0.086, "dopants": {"Rb": {"effective_coordination_number": 7.09, "oxygen_bond_angstrom": 3.057, "share_of_its_oxygens_on_Si": 0.75, "share_of_its_oxygens_on_Hf": 0.19}, "W": {"effective_coordination_number": 4.77, "oxygen_bond_angstrom": 1.868, "share_of_its_oxygens_on_Si": 0.3, "share_of_its_oxygens_on_Hf": 0.37}}, "Si_O_Si_bridges": 44, "oxygens_on_one_Si": 8, "O_O_bonds": 0}, "structure_from_the_learned_potentials": {"cell_angstrom": [10.5, 10.5, 30.0], "elements": "O O O O O O Si O O O O O Si Si O O Si O O Si O O Si Si O O O Si O Si Si O O O O O Si O O O Si O O Si Si Si O Si Si Si Si Si O O Si Si O O O O O Si O O Si O O O O O O O Hf O Hf Hf O Hf Hf Hf O Hf O O O O O O O Hf Hf O Hf Hf O O O O Hf O O O Hf O O O O Hf O O O O O Hf O O O Hf Hf Hf O Hf O O O Hf Hf O O O O O O O O O O Hf Hf O O O Hf O O W O O O O Rb O O O O O O W O O Rb O W O W W W O O O O", "tags": "110111010000111101000011111101010110011010100010111110011111100110000001211121212222122121212111212211212112111221112111122221221122122221211122111111111111111111111111111", "positions_angstrom": [[8.649, 3.862, 11.326], [4.014, 8.779, 12.266], [5.738, 10.232, 6.12], [9.443, 3.673, 16.79], [8.215, 5.91, 17.395], [4.615, 1.258, 10.281], [6.43, 6.566, 7.348], [10.11, 6.134, 10.854], [1.25, 0.537, 7.233], [0.655, 1.933, 5.113], [3.642, 8.702, 6.558], [6.142, 5.999, 8.87], [1.474, 4.279, 13.465], [5.154, 6.878, 9.858], [10.064, 1.258, 8.888], [3.422, 9.729, 19.321], [0.728, 7.141, 7.749], [3.959, 3.604, 11.182], [9.621, 7.134, 5.202], [8.644, 1.46, 8.087], [10.139, 5.967, 7.506], [3.02, 0.403, 5.44], [3.366, 5.045, 11.477], [7.803, 0.073, 12.725], [6.311, 10.182, 12.171], [8.44, 1.068, 11.568], [8.5, 9.052, 12.851], [9.346, 5.196, 11.966], [0.461, 9.756, 5.007], [5.605, 8.728, 12.061], [0.999, 1.764, 8.27], [4.569, 6.079, 11.122], [2.16, 6.698, 7.097], [0.946, 7.531, 9.27], [6.357, 2.638, 11.551], [4.944, 6.432, 6.634], [1.363, 0.512, 5.616], [7.839, 2.314, 9.262], [7.808, 0.882, 14.112], [7.773, 0.113, 7.861], [3.402, 0.673, 9.439], [8.379, 9.39, 5.691], [2.722, 5.254, 12.969], [7.14, 9.61, 6.748], [4.124, 10.233, 6.497], [3.674, 7.267, 7.269], [4.126, 1.532, 12.835], [10.28, 2.947, 6.097], [1.11, 6.704, 10.642], [7.87, 7.606, 13.459], [2.582, 9.215, 11.651], [7.835, 2.486, 10.912], [8.332, 6.294, 12.61], [0.056, 8.493, 7.154], [9.87, 8.713, 5.701], [4.771, 2.246, 11.563], [2.774, 9.849, 10.16], [1.626, 7.884, 11.641], [2.125, 5.458, 10.489], [6.262, 7.777, 13.203], [0.017, 4.767, 12.973], [9.252, 5.818, 6.15], [8.962, 2.128, 6.635], [5.939, 8.135, 10.549], [9.015, 6.837, 16.294], [9.746, 4.379, 5.506], [3.961, 7.389, 8.864], [6.796, 8.162, 7.411], [7.65, 5.815, 6.556], [4.055, 0.388, 7.991], [0.745, 3.134, 7.413], [2.206, 1.793, 9.312], [5.172, 6.689, 23.462], [1.75, 2.922, 17.195], [5.128, 0.399, 19.657], [8.737, 5.666, 19.638], [5.171, 2.805, 24.936], [6.889, 8.28, 20.823], [3.421, 4.101, 24.566], [1.682, 0.437, 19.696], [1.672, 2.806, 24.938], [6.923, 9.352, 24.563], [10.422, 0.322, 23.177], [6.921, 2.852, 22.981], [2.975, 0.112, 15.262], [5.174, 8.057, 24.934], [5.171, 10.498, 24.988], [3.265, 2.481, 15.158], [3.419, 2.85, 22.981], [1.696, 5.646, 19.644], [3.422, 9.352, 24.563], [6.866, 1.624, 19.41], [6.919, 4.101, 24.566], [10.443, 3.068, 20.845], [8.727, 9.43, 20.976], [1.644, 4.211, 21.118], [3.422, 0.324, 23.174], [5.142, 1.696, 21.301], [8.669, 6.688, 23.464], [10.425, 8.102, 22.977], [10.396, 1.537, 19.551], [8.614, 1.701, 21.328], [10.422, 9.349, 24.565], [1.604, 9.464, 21.084], [3.423, 5.574, 23.177], [1.22, 8.623, 16.261], [5.329, 4.225, 20.88], [1.671, 6.688, 23.461], [1.688, 1.708, 21.362], [9.287, 8.169, 17.196], [1.428, 4.289, 15.065], [8.672, 8.056, 24.935], [8.671, 10.498, 24.993], [7.013, 3.065, 20.813], [3.464, 6.972, 19.288], [0.055, 9.542, 18.997], [10.422, 2.849, 22.984], [8.547, 0.444, 19.649], [10.426, 8.276, 20.848], [3.428, 3.1, 20.861], [6.893, 6.739, 19.48], [5.173, 1.438, 23.463], [3.423, 8.101, 22.979], [1.671, 5.247, 24.989], [5.171, 5.248, 24.99], [5.066, 5.694, 19.515], [1.671, 1.438, 23.465], [8.673, 2.807, 24.938], [6.709, 10.076, 16.261], [3.392, 4.471, 19.343], [8.668, 5.247, 24.992], [6.92, 5.574, 23.176], [1.715, 6.949, 21.299], [6.925, 8.102, 22.978], [1.671, 8.056, 24.932], [6.924, 0.326, 23.176], [1.672, 10.497, 24.991], [3.427, 8.333, 20.833], [10.42, 4.102, 24.568], [4.494, 1.132, 17.375], [5.107, 6.937, 21.287], [8.68, 6.946, 21.322], [8.673, 1.439, 23.467], [10.419, 5.574, 23.178], [1.625, 5.617, 17.56], [7.214, 4.249, 16.944], [1.86, 2.855, 12.816], [1.538, 0.407, 17.468], [1.942, 10.327, 12.631], [7.485, 4.101, 18.993], [3.512, 7.065, 15.872], [5.61, 4.918, 17.47], [8.188, 7.419, 15.01], [7.22, 4.741, 15.295], [7.128, 2.352, 16.544], [10.49, 4.383, 19.144], [8.887, 0.564, 17.616], [2.341, 1.264, 13.805], [10.425, 6.87, 19.428], [5.159, 9.467, 21.139], [8.906, 8.869, 9.951], [8.738, 4.256, 21.128], [0.62, 4.347, 16.749], [6.83, 9.663, 19.3], [7.912, 0.738, 16.028], [2.948, 1.432, 16.637], [0.014, 9.568, 17.024], [10.273, 5.976, 15.859], [3.31, 1.718, 19.438], [0.809, 1.433, 14.575], [9.601, 10.239, 15.548]]}, "structure_after_r2SCAN": {"cell_angstrom": [10.5, 10.5, 30.0], "elements": "O O O O O O Si O O O O O Si Si O O Si O O Si O O Si Si O O O Si O Si Si O O O O O Si O O O Si O O Si Si Si O Si Si Si Si Si O O Si Si O O O O O Si O O Si O O O O O O O Hf O Hf Hf O Hf Hf Hf O Hf O O O O O O O Hf Hf O Hf Hf O O O O Hf O O O Hf O O O O Hf O O O O O Hf O O O Hf Hf Hf O Hf O O O Hf Hf O O O O O O O O O O Hf Hf O O O Hf O O W O O O O Rb O O O O O O W O O Rb O W O W W W O O O O", "tags": "110111010000111101000011111101010110011010100010111110011111100110000001211121212222122121212111212211212112111221112111122221221122122221211122111111111111111111111111111", "positions_angstrom": [[8.708, 3.835, 11.26], [4.071, 8.771, 12.199], [5.738, 10.232, 6.12], [9.331, 3.632, 16.613], [8.159, 5.867, 17.23], [4.599, 1.26, 10.317], [6.43, 6.566, 7.348], [10.2, 6.089, 10.841], [1.25, 0.537, 7.233], [0.655, 1.933, 5.113], [3.642, 8.702, 6.558], [6.142, 5.999, 8.87], [1.549, 4.223, 13.495], [5.165, 6.885, 9.854], [10.066, 1.249, 8.873], [3.421, 9.731, 19.235], [0.728, 7.141, 7.749], [4.026, 3.608, 11.203], [9.621, 7.134, 5.202], [8.644, 1.46, 8.087], [10.139, 5.967, 7.506], [3.02, 0.403, 5.44], [3.415, 5.044, 11.485], [7.872, 0.046, 12.632], [6.365, 10.174, 12.115], [8.481, 1.027, 11.442], [8.546, 9.013, 12.74], [9.429, 5.139, 11.94], [0.461, 9.756, 5.007], [5.656, 8.728, 12.001], [0.999, 1.764, 8.27], [4.616, 6.087, 11.125], [2.16, 6.698, 7.097], [0.965, 7.524, 9.262], [6.407, 2.622, 11.526], [4.944, 6.432, 6.634], [1.363, 0.512, 5.616], [7.839, 2.34, 9.215], [7.926, 0.898, 13.979], [7.773, 0.113, 7.861], [3.406, 0.678, 9.454], [8.379, 9.39, 5.691], [2.737, 5.27, 12.948], [7.14, 9.61, 6.748], [4.124, 10.233, 6.497], [3.674, 7.267, 7.269], [4.268, 1.537, 12.922], [10.28, 2.947, 6.097], [1.182, 6.697, 10.638], [7.918, 7.568, 13.362], [2.618, 9.235, 11.665], [7.872, 2.474, 10.874], [8.405, 6.246, 12.547], [0.056, 8.493, 7.154], [9.87, 8.713, 5.701], [4.819, 2.24, 11.608], [2.754, 9.859, 10.152], [1.672, 7.893, 11.624], [2.215, 5.471, 10.445], [6.317, 7.73, 13.085], [0.09, 4.642, 12.914], [9.252, 5.818, 6.15], [8.962, 2.128, 6.635], [5.97, 8.159, 10.473], [9.017, 6.79, 16.184], [9.746, 4.379, 5.506], [3.961, 7.389, 8.864], [6.796, 8.162, 7.411], [7.65, 5.815, 6.556], [4.055, 0.388, 7.991], [0.745, 3.134, 7.413], [2.216, 1.804, 9.292], [5.174, 6.584, 23.274], [1.569, 2.828, 17.135], [5.241, 0.232, 19.438], [8.727, 5.591, 19.45], [5.173, 2.7, 24.747], [6.915, 8.161, 20.662], [3.423, 3.996, 24.377], [1.632, 0.312, 19.538], [1.674, 2.701, 24.75], [6.925, 9.248, 24.375], [10.424, 0.218, 22.989], [6.924, 2.747, 22.793], [3.112, 0.104, 15.327], [5.176, 7.953, 24.745], [5.173, 10.393, 24.799], [3.387, 2.457, 15.409], [3.422, 2.746, 22.792], [1.722, 5.59, 19.473], [3.424, 9.247, 24.375], [6.918, 1.512, 19.262], [6.921, 3.997, 24.377], [10.442, 2.989, 20.674], [8.739, 9.34, 20.835], [1.631, 4.119, 20.909], [3.424, 0.219, 22.985], [5.02, 1.565, 21.014], [8.672, 6.583, 23.275], [10.427, 7.997, 22.789], [10.392, 1.472, 19.382], [8.637, 1.618, 21.153], [10.424, 9.244, 24.376], [1.592, 9.359, 20.945], [3.425, 5.469, 22.988], [1.235, 8.501, 16.092], [5.332, 4.097, 20.69], [1.673, 6.583, 23.273], [1.76, 1.606, 21.146], [9.305, 8.118, 17.082], [1.485, 4.288, 15.073], [8.674, 7.952, 24.746], [8.673, 10.394, 24.804], [7.04, 2.986, 20.623], [3.481, 6.913, 19.118], [0.052, 9.467, 18.853], [10.425, 2.744, 22.795], [8.592, 0.34, 19.502], [10.429, 8.176, 20.691], [3.411, 2.981, 20.627], [6.896, 6.642, 19.308], [5.175, 1.334, 23.274], [3.425, 7.996, 22.79], [1.673, 5.142, 24.8], [5.173, 5.143, 24.802], [5.074, 5.599, 19.36], [1.674, 1.333, 23.277], [8.675, 2.702, 24.75], [6.767, 9.98, 16.035], [3.404, 4.402, 19.173], [8.67, 5.143, 24.803], [6.922, 5.469, 22.987], [1.729, 6.859, 21.12], [6.927, 7.998, 22.789], [1.673, 7.951, 24.744], [6.926, 0.221, 22.987], [1.675, 10.392, 24.802], [3.438, 8.256, 20.682], [10.423, 3.997, 24.379], [4.67, 0.904, 17.365], [5.113, 6.822, 21.113], [8.674, 6.848, 21.136], [8.676, 1.334, 23.278], [10.421, 5.469, 22.989], [1.626, 5.578, 17.423], [7.23, 4.175, 16.759], [2.036, 2.815, 12.919], [1.566, 0.284, 17.334], [2.034, 10.334, 12.669], [7.506, 3.996, 18.825], [3.491, 6.761, 15.782], [5.623, 4.818, 17.348], [8.192, 7.395, 14.911], [7.12, 4.659, 15.114], [7.113, 2.257, 16.372], [10.484, 4.304, 18.882], [8.918, 0.474, 17.456], [2.497, 1.197, 13.95], [10.423, 6.774, 19.268], [5.209, 9.332, 20.95], [8.997, 8.859, 9.942], [8.766, 4.179, 20.942], [0.548, 4.278, 16.738], [6.887, 9.537, 19.109], [7.949, 0.674, 15.892], [3.047, 1.427, 16.863], [0.06, 9.482, 16.848], [10.252, 5.914, 15.752], [3.053, 1.79, 18.929], [0.928, 1.389, 14.611], [9.658, 10.156, 15.384]]}, "run_times": ["melt and quench of 2 cells with the learned potential PET-MAD, 64 runs (171 atoms): 2,789 to 5,677 s each on 4 vCPUs (AMD EPYC, Intel Xeon).", "r²SCAN relaxation, 128 runs (171 atoms): 146 to 1,477 s each on 16 vCPUs (AMD EPYC, Intel Xeon).", "HSE06 single point, 4 runs (171 atoms): 483 to 1,180 s each on 16 vCPUs (AMD EPYC, Intel Xeon)."]}